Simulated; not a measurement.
{"formula": "Nb4ZnC3", "space_group": "P6_3/mmc", "property": "Bader charges", "method": {"name": "r²SCAN, with Bader's analysis of the density", "program": "our DFT code", "known_error": "In our tests on over 100 crystals, our DFT code's and VASP's mean charges of an element differed by 0.01 e in the median, and by about 0.3 e at most, in perchlorates, where our DFT code's match a calculation with all the electrons."}, "notes": ["Sites are numbered by element in the order of the structure's list, and are given only where an element's atoms differ by 0.05 e or more.", "A Bader charge is not an oxidation state: in a salt it's usually smaller, and in an alloy it also counts how the atoms share the space.", "Our own script averages the atoms' charges, and gives any maximum of the density on a bond between two like atoms of a non-metal or metalloid to those atoms.", "Electrons between the atoms, as in an electride, count as an atom's unless the density has a maximum there."], "structure": {"cell": {"a": 3.147, "c": 24.011}, "sites": [["Nb", "4e", 0, 0, 0.1586], ["Nb", "4f", "1/3", "2/3", 0.0557], ["Zn", "2c", "1/3", "2/3", 0.25], ["C", "2a", 0, 0, 0], ["C", "4f", "1/3", "2/3", 0.6102]], "relaxed_in": "r²SCAN", "starting_structure": "a calculated one from the Open Quantum Materials Database"}, "values": {"mean_charges_e": {"Nb": 1.54, "Zn": -0.58, "C": -1.86}, "charges_of_unlike_sites_e": {"Nb1": 1.25, "Nb2": 1.82, "C1": -1.82, "C2": -1.88}, "mean_basin_volumes_Å3": {"Nb": 12.5, "Zn": 18.5, "C": 11.5}}, "ground_state": {"method": "r²SCAN", "program": "our DFT code", "energy_above_hull_meV_per_atom": 42, "magnetic_order": "none"}, "run_times": {"this_property": ["Our DFT code, r²SCAN single point with Bader charges (16 atoms, 512 k-points): 57 s on 4 vCPUs (Intel Xeon)."]}}